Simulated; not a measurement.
{"formula": "Mn2Pt4Zn3", "space_group": "C2/m", "property": "plasma frequency and Fermi velocity", "method": {"name": "r²SCAN", "program": "The DFT code and BoltzTraP2 26.3.1", "known_error": "In our tests on 28 metals, its plasma frequencies missed the measured ones by 13% in the median and were mostly too high, most of all in the magnets Fe and FeSn, at 1.7 and 2.6 times the measured."}, "notes": ["BoltzTraP2 interpolated the bands from 614 irreducible k-points. The sums over the Fermi surface are at 300 K, without spin–orbit coupling. The plasma frequency is Drude's, unscreened. All electrons are taken to have one mean free path λ, which isn't calculated. Correlations that make electrons heavier are left out.", "These are the figures of the magnetic order that is given, and can change much with that order.", "The remaining notes are on the crystal's structure and ground state.", "r²SCAN can give a metal moments that are too large, or that the real one lacks, and can choose the wrong order."], "structure": {"cell": {"a": 8.227, "b": 3.971, "c": 8.198, "beta": 103.72}, "sites": [["Mn", "4i", 0.3252, 0, 0.7789], ["Pt", "4i", 0.0148, 0, 0.331], ["Pt", "4i", 0.336, 0, 0.1118], ["Zn", "2a", 0, 0, 0], ["Zn", "4i", 0.3422, 0, 0.4454]], "relaxed_in": "r²SCAN", "starting_structure": "a calculated one from the Alexandria database"}, "values": {"plasma_frequency_eV": 3.46, "rms_fermi_velocity_1e5_m_per_s": 4.81, "resistivity_times_mean_free_path_1e-16_ohm_m2": 21.1, "lowest_plasma_frequency_eV": 2.68, "highest_plasma_frequency_eV": 4.11, "resistivity_times_mean_free_path_along_best_axis_1e-16_ohm_m2": 14.6, "resistivity_times_mean_free_path_along_worst_axis_1e-16_ohm_m2": 34.0}, "ground_state": {"method": "r²SCAN", "program": "dft", "energy_above_hull_meV_per_atom": 50, "magnetic_order": "antiferromagnetic"}, "notes_on_the_results": {"notes": ["The plasma frequency is 4.11 eV along b, 3.44 at 8° from c and 2.68 at 8° from the normal to the bc plane, with a root mean square of 3.46. On their own k-mesh, these sums have 0.29 states per eV and atom at the Fermi level.", "The resistivity times λ is 14.6 × 10⁻¹⁶ Ω m² along b, 22.7 at 5° from c and 34.0 at 5° from the normal to the bc plane, with a harmonic mean of 21.1."]}, "run_times": {"this_property": ["r²SCAN single point with band energies, 6 runs (18 atoms, 405 k-points, spin-polarised): from 51 s (bands at 86 k-points) to 1.7 min (bands at 320 k-points) on 16 vCPUs (AMD EPYC), summing to 7.2 min.", "BoltzTraP2, band interpolation and Boltzmann transport, 3 runs (18 atoms, 14 bands): from 4 s (86 irreducible k-points) to 6 s (614 irreducible k-points) on 4 vCPUs (Intel Xeon), summing to 15 s.", "Together these used 1.9 vCPU-hours."]}}